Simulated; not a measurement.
{"formula": "Zr4In2CO", "space_group": "P-3m1", "property": "electric field gradients and quadrupole couplings", "method": {"name": "r²SCAN", "program": "dft", "known_error": "In our tests on 74 crystals, 83 quadrupole couplings of various elements lay typically 10% from the measured ones, and within 25% four times in five, though small ones can be far off."}, "notes": ["The gradients are for atoms at rest. Vzz is the tensor's principal value of largest size. A coupling is the size of eQVzz/h, for the isotope's tabulated quadrupole moment Q (Stone, IAEA, INDC(NDS)-0833, 2021). A site's number counts its element's sites in the structure's order.", "Spin–orbit coupling is left out, which can move the gradients at and beside In. In our tests it moved some heavy elements' by next to nothing, and Bi's in Bi₂Se₃ by over half.", "At Zr1, Zr2, C and O, a coarser mesh of k-points may change the gradient by up to a quarter, or by 0.04 × 10²¹ V/m² where it is small."], "values": {"sites": {"Zr1": {"Vzz_1e21_V_per_m2": 5.02, "asymmetry": 0.0, "isotope": "91Zr", "quadrupole_coupling_size_MHz": 21.4, "highest_NQR_line_MHz": 6.41}, "Zr2": {"Vzz_1e21_V_per_m2": 2.21, "asymmetry": 0.0, "isotope": "91Zr", "quadrupole_coupling_size_MHz": 9.41, "highest_NQR_line_MHz": 2.82}, "In": {"Vzz_1e21_V_per_m2": -24.3, "asymmetry": 0.0, "Vzz_axis": "along c", "isotope": "115In", "quadrupole_coupling_size_MHz": 453, "highest_NQR_line_MHz": 75.5}, "C": {"Vzz_1e21_V_per_m2": 0.24, "asymmetry": 0.0}, "O": {"Vzz_1e21_V_per_m2": -1.12, "asymmetry": 0.0, "isotope": "17O", "quadrupole_coupling_size_MHz": 0.691, "highest_NQR_line_MHz": 0.207}}}, "structure": {"cell": {"a": 3.325, "c": 14.933}, "sites": [["Zr", "2d", "1/3", "2/3", 0.0838], ["Zr", "2d", "1/3", "2/3", 0.4144], ["In", "2d", "1/3", "2/3", 0.7482], ["C", "1a", 0, 0, 0], ["O", "1b", 0, 0, 0.5]], "relaxed_in": "r²SCAN", "starting_structure": "a calculated one from the Open Quantum Materials Database"}, "ground_state": {"method": "r²SCAN", "program": "dft", "energy_above_hull_meV_per_atom": 100, "magnetic_order": "none"}, "notes_on_the_results": {"notes": ["By Löwdin's projections, In's p orbital along the axis of Vzz holds 1.04 electrons, and the two across it 0.63 each on average. These counts move charge from anions to cations, so they compare only between sites with like neighbours, and to about 0.03 electron. In our tests such counts followed large changes of a gradient, but not always those of about 10%."]}, "run_times": {"this_property": ["r²SCAN single point with electric field gradients, 2 runs (8 atoms): 14 s (1,805 k-points) and 15 s (3,042 k-points) on 16 vCPUs (AMD EPYC).", "r²SCAN single point (8 atoms, 900 k-points): 26 s on 4 vCPUs (Intel Xeon).", "Together these used 9.5 vCPU-minutes."]}}